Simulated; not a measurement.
{"formula": "SiC", "space_group": "R3m", "property": "point defect", "of": {"defect": "C on Si's site", "site": ["Si", "3a", 0, 0, 0.6191]}, "method": {"name": "HSE06 supercell at one k-point, with the atoms held where r²SCAN left them after a search in PBEsol, and corrected for its size", "program": "VASP 6.6.1, with our DFT code for the band gap and the permittivities, and pydefect 0.10.1 for the correction", "known_error": "This sort of defect wasn't checked systematically, but donors' levels deeper than 0.1 eV were 0.3 eV from measured ones on average, and anion vacancies' 0.5 eV."}, "notes": ["VASP then ran HSE06 on one of the defect's structures and on the perfect cell, with the atoms held. Those are the states that were stable in r²SCAN or might become so, and the hybrid hasn't tested any other charge. The valence-band top is the perfect cell's highest level, moved by r²SCAN's step from its k-point to the true top, and the gap of 2.7 eV is HSE06's by our DFT code.", "An electron that might trap itself beside it wasn't sought. Only the nearest neighbours are listed, so longer bonds may be left out.", "The remaining notes are on the crystal's structure and ground state.", "The gap in r²SCAN is typically 20 to 30% too narrow, by our tests."], "caution": "Some of these results are doubtful; see the notes after them.", "structure": {"cell": {"a": 3.079, "c": 52.864}, "sites": [["Si", "3a", 0, 0, 0], ["Si", "3a", 0, 0, 0.0953], ["Si", "3a", 0, 0, 0.2381], ["Si", "3a", 0, 0, 0.381], ["Si", "3a", 0, 0, 0.5238], ["Si", "3a", 0, 0, 0.6191], ["Si", "3a", 0, 0, 0.8095], ["C", "3a", 0, 0, 0.0357], ["C", "3a", 0, 0, 0.131], ["C", "3a", 0, 0, 0.2739], ["C", "3a", 0, 0, 0.4168], ["C", "3a", 0, 0, 0.5595], ["C", "3a", 0, 0, 0.6548], ["C", "3a", 0, 0, 0.8453]], "relaxed_in": "r²SCAN", "starting_structure": "a calculated one from the Materials Project"}, "values": {"host_band_gap_eV": 2.74, "stable_charges": [0], "transition_levels": []}, "ground_state": {"method": "r²SCAN", "program": "our DFT code", "energy_above_hull_meV_per_atom": 0, "magnetic_order": "none"}, "notes_on_the_results": {"notes": ["Charges from +2 to −2 were calculated, in a supercell of 126 atoms whose images lie 9.2 Å apart. There, at one mean-value k-point, away from Γ, VASP relaxed 18 defect structures with PBEsol, and then, with r²SCAN, the best at each charge that the defect held. A relaxation stops, often at its first step in the second functional, once it is predicted to gain under 4 meV more in the first or 8 meV in the second, and that gain is counted. One that runs out of steps may have up to 50 meV left. The size correction (after Kumagai and Oba) uses a static permittivity of 9.8 to 10.2 by axis. Of three sites it is on the one that is lowest at a charge of 0, by 0.02 and 0.04 eV in PBEsol. Its other charges were started only there, and on another site its levels may differ. Of the seven sites that Si has, only three were calculated.", "The defect is neutral at every Fermi level, with no level found in the gap. No positive state was found to be stable in the gap. No negative state was found to be stable in the gap.", "Counting from the valence-band top, the study from r²SCAN's energies, in the same gap, has no level in the gap.", "At a charge of 0, it has 4 C at 1.68 Å, where Si had 4 C at 1.89 Å.", "HSE06 often makes so wide a gap too narrow, by a few tenths of an eV or, in the widest, by over 2 eV, so levels may lie further from one edge or both than is given, and one just inside the true gap may be missed."]}, "run_times": {"this_property": ["Our DFT code, r²SCAN single point (14 atoms, 64 k-points): 6 s on 4 vCPUs (AMD EPYC).", "Our DFT code, HSE06 single point with band energies (14 atoms, 64 k-points, bands at 1 k-point): 23 s on 16 vCPUs (AMD EPYC).", "Our DFT code, r²SCAN single point with band energies (14 atoms, 169 k-points, bands at 4 k-points): 10 s on 4 vCPUs (AMD EPYC).", "Our DFT code, r²SCAN DFPT Γ-point phonons, permittivity and Born charges with their ground state (14 atoms, 64 k-points, further k-points of its own for the field's response): 23 s on 16 vCPUs (AMD EPYC).", "pydefect, finite-size charge corrections, 16 runs: 2 to 4 s each on 4 vCPUs (AMD EPYC), summing to 46 s.", "Its runs, timed or not, include those on the perfect crystal, and the semilocal search for the defect's structures."]}}